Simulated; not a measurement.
{"material": "amorphous SiO₂/largely crystalline HfO₂ with an oxide layer of 75% Gd and 25% Be", "family": "dipole layers between amorphous silica and largely crystalline hafnia", "design": {"dopant": "Be", "codopant": "Gd", "share": 75}, "added_cations_1e14_per_cm2": {"Be": 1.81, "Gd": 5.44}, "method": "Learned potentials made this structure. NEP89 quenched the two films, and PET-MAD relaxed them, and then, with every mass set to 25 u, melted the middle of the stack at 5000 K, held it at 3200 K for 4.5 ps, cooled it to 1400 K in 9 ps and then to 100 K, and relaxed it. r²SCAN in VASP at 420 eV (PAW, Γ point, dipole correction) then relaxed it for up to 12 steps, towards 0.12 eV/Å. Atoms tagged 0 stayed where the potentials put them, and those tagged 2 moved as one body. A threshold shift is the vacuum step of a blank, which is the same stack with a layer of HfO₂, less this stack's. The learned potential is poor for open 4f shells, so it melted Y in place of Gd, and only the DFT relaxation tells the two apart. There Gd is trivalent, with its 4f electrons held in the core, so their levels are left out of the gap. Our DFT code has no PAW file of Eu, Gd or Yb with 4f in the core, so VASP calculated these cells. The undoped ones are our DFT code's.", "check_against_measurements": "This method missed its check: for six elements, differences between mean shifts were 0.32 V off, where 0.25 was allowed and predicting no change gives 0.44. That supports a large change's direction, and not its size. The other quantities are unchecked. No measured shift was compared for Be. Measured with Gd alone, in other stacks: about −0.35 V from a cap of unknown dose, though +0.11 V without the gate's silicon overlayer (Caraveo-Frescas et al., Applied Physics Letters, 2012).", "limits": "There is no silicon channel, gate metal or fixed charge, and the layer was put at the interface by hand. The potentials have no explicit long-range electrostatics. PET-MAD's energies favour large dipoles more than r²SCAN's do, so it probably exaggerates differences between layers. The slab's free faces can set its gap. The melt's height is fixed by an assumed volume for each oxide, which the added thickness mostly repeats.", "note": "This is one small glass. Its step scatters from glass to glass by 0.6 to 1.2 V, depending on the layer, so only the mean of many is a prediction. A state's shares are of its weight inside VASP's PAW spheres, and another division would give other shares.", "zero_of_the_shifts": "The blank only adds HfO₂ to HfO₂, which should shift nothing, yet its vacuum step lies 0.26 ± 0.05 V from that of the stack with no layer, for an unknown cause. So the zero of these shifts is unsure by about that much, and those from the blank were mostly more negative than the measured ones.", "threshold_shift_of_all_cells_V": {"mean": -0.339, "standard_error": 0.062, "cells": 125, "mean_from_the_stack_with_no_layer": -0.072}, "r2SCAN": {"vacuum_step_hafnia_less_silica_eV": -1.763, "slab_gap_eV": 4.196, "highest_filled_state_shares": {"O": 0.94, "Si": 0.0, "Hf": 0.02, "Gd": 0.03, "Be": 0.0}, "lowest_empty_state_shares": {"O": 0.15, "Si": 0.03, "Hf": 0.74, "Gd": 0.08, "Be": 0.0}, "threshold_shift_V": 0.083, "largest_force_left_eV_per_angstrom": 0.177, "dopants": {"Be": {"effective_coordination_number": 2.89, "oxygen_bond_angstrom": 1.539, "share_of_its_oxygens_on_Si": 0.5, "share_of_its_oxygens_on_Hf": 0.83}, "Gd": {"effective_coordination_number": 5.53, "oxygen_bond_angstrom": 2.302, "share_of_its_oxygens_on_Si": 0.52, "share_of_its_oxygens_on_Hf": 0.7}}, "Si_O_Si_bridges": 36, "oxygens_on_one_Si": 24, "O_O_bonds": 0}, "structure_from_the_learned_potentials": {"cell_angstrom": [10.5, 10.5, 29.0], "elements": "O O Si O O Si O Si Si O O O Si O O O O O O O O O O Si O O O O O Si Si O Si Si O O O O Si O O O O Si Si O Si Si Si O O Si Si O Si O O O Si O O O Si O Si O O Si O O O Si O O Hf O O O Hf O Hf O O O O O O Hf O O Hf O O O O O Hf O Hf O Hf O Hf O Hf Hf O Hf Hf Hf O Hf O O Hf O O Hf O Hf O Hf O O O O O O O O Hf Hf O Hf O O O O Hf O Hf O O O Gd O O O Gd Gd O Gd O O O O O Gd Be O Be O Gd", "tags": "1011100100000111101111000110011001011110001000101000001011010010000110101212212112111221121111211222112222122221212121221122122111121112222112121111111111111111111", "positions_angstrom": [[7.3, 8.909, 11.5], [4.267, 9.809, 8.826], [3.622, 0.254, 15.386], [5.17, 0.615, 15.883], [2.645, 8.039, 19.398], [1.011, 0.326, 6.779], [6.202, 9.382, 6.906], [10.081, 5.056, 14.705], [4.406, 6.244, 7.248], [1.91, 1.123, 5.678], [3.037, 5.492, 7.639], [6.726, 3.792, 5.218], [10.164, 8.204, 6.666], [0.939, 6.16, 10.111], [10.332, 1.626, 12.883], [2.826, 1.135, 16.503], [9.613, 4.251, 10.391], [7.624, 4.59, 7.637], [2.59, 8.669, 10.397], [8.097, 2.758, 11.785], [6.414, 5.14, 15.0], [2.501, 0.773, 10.525], [8.337, 10.475, 7.897], [10.288, 6.881, 9.208], [7.386, 8.302, 8.945], [1.616, 3.775, 9.245], [7.822, 1.652, 14.019], [5.408, 3.419, 7.5], [9.9, 5.67, 8.202], [3.313, 7.806, 11.599], [6.179, 8.748, 12.689], [10.489, 1.35, 7.485], [3.357, 1.663, 6.204], [0.72, 4.558, 10.307], [8.288, 2.269, 6.565], [1.388, 4.032, 11.682], [4.701, 8.564, 12.038], [5.633, 3.502, 13.255], [7.678, 7.718, 10.44], [9.252, 4.658, 5.714], [2.946, 2.609, 7.486], [0.332, 9.541, 6.053], [6.289, 10.278, 13.394], [2.288, 4.052, 7.814], [7.985, 3.82, 6.246], [8.599, 2.178, 9.201], [8.296, 3.301, 10.279], [4.647, 9.438, 7.285], [2.761, 10.075, 9.474], [0.233, 6.815, 6.032], [1.908, 10.267, 8.004], [6.268, 4.406, 8.49], [8.918, 1.454, 7.803], [4.84, 5.424, 5.882], [9.486, 9.493, 15.648], [10.433, 8.205, 8.281], [2.398, 7.656, 12.994], [6.798, 3.888, 9.927], [7.622, 9.087, 7.56], [9.265, 7.344, 10.371], [4.16, 0.255, 6.432], [5.475, 5.844, 8.457], [8.996, 2.444, 13.126], [4.175, 7.852, 7.038], [10.364, 5.351, 6.67], [8.543, 8.26, 6.507], [1.026, 4.237, 6.813], [5.067, 4.402, 14.548], [7.01, 6.404, 11.083], [4.233, 2.712, 5.288], [9.303, 3.988, 13.648], [5.255, 3.833, 5.904], [0.449, 6.286, 18.146], [6.647, 0.811, 23.721], [7.02, 2.579, 19.54], [6.65, 4.311, 23.731], [1.396, 0.809, 23.722], [3.986, 5.503, 14.125], [2.692, 9.552, 23.353], [5.862, 2.397, 18.001], [6.867, 6.087, 19.485], [9.418, 2.559, 21.962], [2.256, 3.438, 13.952], [0.87, 5.904, 14.102], [4.569, 3.189, 15.495], [9.089, 7.811, 23.774], [6.696, 6.058, 21.77], [5.608, 1.674, 14.192], [3.449, 6.201, 11.357], [6.692, 9.561, 21.764], [1.665, 6.209, 19.693], [0.28, 0.905, 20.107], [0.142, 9.531, 18.258], [5.49, 7.719, 20.134], [6.696, 2.568, 21.768], [8.395, 6.117, 17.807], [9.652, 0.942, 18.176], [1.444, 6.055, 21.77], [2.694, 2.555, 23.355], [6.648, 7.812, 23.723], [6.532, 9.512, 19.66], [5.462, 4.291, 20.018], [7.944, 9.558, 23.348], [4.164, 9.554, 21.962], [0.03, 0.809, 22.248], [7.945, 2.557, 23.352], [5.176, 9.615, 18.14], [7.944, 6.058, 23.355], [2.693, 6.053, 23.357], [0.029, 7.808, 22.249], [3.838, 7.805, 23.78], [4.468, 1.069, 18.115], [3.842, 4.304, 23.782], [3.364, 3.006, 18.601], [5.278, 7.806, 22.252], [8.513, 2.563, 18.119], [4.167, 6.056, 21.969], [9.562, 7.754, 18.378], [1.396, 7.805, 23.725], [0.033, 4.308, 22.252], [0.216, 7.815, 20.194], [1.974, 7.728, 15.004], [9.089, 0.806, 23.773], [9.416, 9.559, 21.956], [3.351, 5.537, 18.955], [3.837, 0.8, 23.775], [1.447, 2.565, 21.768], [0.693, 4.282, 20.013], [2.783, 0.6, 19.351], [5.505, 0.863, 20.099], [1.491, 9.591, 19.716], [5.283, 4.308, 22.256], [0.682, 2.443, 17.961], [1.721, 2.42, 19.649], [3.293, 9.202, 15.435], [4.169, 2.558, 21.968], [1.442, 9.556, 21.766], [9.092, 4.306, 23.775], [5.278, 0.806, 22.25], [7.952, 7.936, 19.565], [2.438, 5.326, 12.904], [1.4, 4.308, 23.73], [8.004, 4.409, 19.768], [9.417, 6.058, 21.966], [1.905, 1.877, 12.364], [6.564, 7.573, 13.745], [8.731, 9.528, 14.247], [0.1, 4.265, 16.004], [7.248, 6.9, 16.016], [7.383, 5.557, 13.0], [8.579, 8.595, 16.723], [9.708, 4.36, 18.181], [3.648, 0.938, 13.87], [5.891, 6.396, 17.732], [7.995, 0.393, 19.275], [8.881, 6.136, 14.751], [0.384, 8.684, 15.545], [2.259, 3.279, 16.117], [7.797, 0.067, 13.814], [9.612, 0.481, 16.263], [4.181, 4.263, 19.13], [2.756, 6.693, 16.397], [4.098, 7.516, 17.897]]}, "structure_after_r2SCAN": {"cell_angstrom": [10.5, 10.5, 29.0], "elements": "O O Si O O Si O Si Si O O O Si O O O O O O O O O O Si O O O O O Si Si O Si Si O O O O Si O O O O Si Si O Si Si Si O O Si Si O Si O O O Si O O O Si O Si O O Si O O O Si O O Hf O O O Hf O Hf O O O O O O Hf O O Hf O O O O O Hf O Hf O Hf O Hf O Hf Hf O Hf Hf Hf O Hf O O Hf O O Hf O Hf O Hf O O O O O O O O Hf Hf O Hf O O O O Hf O Hf O O O Gd O O O Gd Gd O Gd O O O O O Gd Be O Be O Gd", "tags": "1011100100000111101111000110011001011110001000101000001011010010000110101212212112111221121111211222112222122221212121221122122111121112222112121111111111111111111", "positions_angstrom": [[7.325, 8.973, 11.458], [4.267, 9.809, 8.826], [3.612, 0.4, 15.346], [5.176, 0.764, 15.766], [2.55, 8.403, 19.215], [1.011, 0.326, 6.779], [6.202, 9.382, 6.906], [10.011, 5.254, 14.59], [4.406, 6.244, 7.248], [1.91, 1.123, 5.678], [3.037, 5.492, 7.639], [6.726, 3.792, 5.218], [10.164, 8.204, 6.666], [0.946, 6.169, 10.104], [10.276, 1.71, 12.963], [2.823, 1.307, 16.453], [9.605, 4.262, 10.367], [7.624, 4.59, 7.637], [2.535, 8.661, 10.315], [8.083, 2.79, 11.774], [6.338, 5.327, 15.058], [2.505, 0.773, 10.518], [8.337, 10.475, 7.897], [10.288, 6.881, 9.208], [7.386, 8.302, 8.945], [1.616, 3.777, 9.246], [7.721, 1.789, 14.006], [5.408, 3.419, 7.5], [9.9, 5.67, 8.202], [3.304, 7.851, 11.515], [6.126, 8.881, 12.573], [10.489, 1.35, 7.485], [3.357, 1.663, 6.204], [0.709, 4.57, 10.293], [8.288, 2.269, 6.565], [1.364, 4.074, 11.676], [4.682, 8.663, 11.865], [5.652, 3.703, 13.239], [7.688, 7.752, 10.43], [9.252, 4.658, 5.714], [2.946, 2.609, 7.486], [0.332, 9.541, 6.053], [6.205, 10.433, 13.234], [2.288, 4.052, 7.814], [7.985, 3.82, 6.246], [8.599, 2.178, 9.201], [8.289, 3.312, 10.266], [4.647, 9.438, 7.285], [2.753, 10.083, 9.456], [0.233, 6.815, 6.032], [1.908, 10.267, 8.004], [6.268, 4.406, 8.49], [8.918, 1.454, 7.803], [4.84, 5.424, 5.882], [9.47, 9.795, 15.5], [10.433, 8.205, 8.281], [2.421, 7.781, 12.925], [6.794, 3.898, 9.927], [7.622, 9.087, 7.56], [9.268, 7.342, 10.38], [4.16, 0.255, 6.432], [5.475, 5.844, 8.457], [8.942, 2.548, 13.147], [4.175, 7.852, 7.038], [10.364, 5.351, 6.67], [8.543, 8.26, 6.507], [1.026, 4.237, 6.813], [5.034, 4.548, 14.564], [6.961, 6.461, 11.033], [4.233, 2.712, 5.288], [9.23, 4.111, 13.617], [5.255, 3.833, 5.904], [0.366, 6.681, 18.027], [6.58, 1.184, 23.569], [6.925, 2.958, 19.411], [6.583, 4.683, 23.579], [1.328, 1.182, 23.57], [3.909, 5.597, 14.132], [2.624, 9.924, 23.201], [5.783, 2.739, 17.88], [6.779, 6.468, 19.352], [9.35, 2.931, 21.81], [2.231, 3.56, 13.909], [0.792, 6.074, 13.944], [4.55, 3.276, 15.427], [9.021, 8.183, 23.622], [6.628, 6.43, 21.618], [5.554, 1.832, 14.102], [3.44, 6.239, 11.335], [6.624, 9.933, 21.612], [1.594, 6.584, 19.552], [0.203, 1.26, 19.966], [0.104, 9.881, 18.115], [5.414, 8.081, 20.007], [6.629, 2.94, 21.616], [8.305, 6.497, 17.741], [9.577, 1.257, 18.024], [1.376, 6.428, 21.618], [2.626, 2.927, 23.203], [6.58, 8.185, 23.571], [6.465, 9.853, 19.533], [5.367, 4.644, 19.882], [7.876, 9.93, 23.196], [4.096, 9.926, 21.81], [-0.038, 1.181, 22.096], [7.877, 2.929, 23.2], [5.09, 9.971, 18.046], [7.877, 6.43, 23.203], [2.625, 6.425, 23.205], [-0.038, 8.18, 22.097], [3.77, 8.177, 23.628], [4.405, 1.396, 18.048], [3.774, 4.676, 23.63], [3.275, 3.364, 18.46], [5.21, 8.178, 22.1], [8.448, 2.875, 18.06], [4.099, 6.428, 21.817], [9.482, 8.122, 18.29], [1.328, 8.177, 23.573], [-0.035, 4.681, 22.1], [0.154, 8.198, 20.066], [1.904, 7.922, 14.871], [9.021, 1.178, 23.621], [9.348, 9.932, 21.804], [3.271, 5.9, 18.85], [3.769, 1.172, 23.623], [1.379, 2.937, 21.616], [0.632, 4.644, 19.866], [2.72, 0.976, 19.278], [5.456, 1.23, 19.971], [1.431, 9.96, 19.579], [5.216, 4.68, 22.104], [0.632, 2.729, 17.826], [1.641, 2.769, 19.52], [3.286, 9.33, 15.469], [4.101, 2.93, 21.816], [1.375, 9.928, 21.614], [9.024, 4.679, 23.623], [5.21, 1.178, 22.098], [7.868, 8.294, 19.468], [2.398, 5.403, 12.87], [1.332, 4.68, 23.578], [7.89, 4.776, 19.635], [9.349, 6.43, 21.814], [1.851, 1.898, 12.362], [6.443, 7.717, 13.662], [8.63, 9.717, 14.144], [0.049, 4.546, 15.925], [7.175, 7.232, 15.865], [7.268, 5.59, 12.952], [8.613, 8.887, 16.595], [9.623, 4.711, 18.061], [3.597, 1.04, 13.812], [5.806, 6.773, 17.613], [7.947, 0.634, 19.078], [8.801, 6.318, 14.622], [0.394, 9.045, 15.309], [2.197, 3.52, 16.087], [7.679, 0.222, 13.708], [9.556, 0.794, 16.105], [4.096, 4.626, 18.985], [2.584, 6.835, 16.258], [3.972, 7.878, 17.657]]}, "run_times": ["melt and quench of 2 cells with the learned potential PET-MAD, 64 runs (163 atoms): 2,070 to 7,181 s each on 4 vCPUs (AMD EPYC, Intel Xeon).", "r²SCAN relaxation in VASP, 127 runs (163 atoms): 736 to 7,932 s each on 16 vCPUs (AMD EPYC, Intel Xeon).", "HSE06 single point in VASP, 4 runs (163 atoms): 1,262 to 3,246 s each on 16 vCPUs (AMD EPYC)."]}